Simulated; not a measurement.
{"formula": "YCuO2", "space_group": "P6_3/mmc", "property": "band gap under pressure", "method": {"name": "r²SCAN, from cells of slightly less and more volume with the shape and atoms relaxed, at 0 K", "program": "dft", "known_error": "In our tests of r²SCAN on nine mostly stiff crystals without moments, the gap's dE/d ln V was on average 1.0 eV from the measured one and its dE/dP 7 meV per GPa, though a soft crystal's error per GPa can be many times that."}, "notes": ["The remaining notes are on the crystal's structure and ground state.", "r²SCAN binds monovalent Cu in oxides too weakly against divalent Cu and the metal, by about 0.1 eV for each Cu atom in our test against measurement. So it makes Cu₂O unstable against CuO and Cu, though the real one is stable.", "r²SCAN puts Cu's and Ag's filled d levels too high, so such a compound's gap is typically 0.8 to 1.5 eV too narrow, and can close."], "caution": "Some of these results are doubtful; see the notes after them.", "values": {"gap_slope_with_pressure_meV_per_GPa": 2.1, "gap_slope_with_log_volume_eV": -0.26, "least_direct_gap_slope_with_log_volume_eV": -0.15, "hydrostatic_bulk_modulus_GPa": 124}, "structure": {"cell": {"a": 3.533, "c": 11.329}, "sites": [["Y", "2a", 0, 0, 0], ["Cu", "2c", "1/3", "2/3", 0.25], ["O", "4f", "1/3", "2/3", 0.0904]], "relaxed_in": "r²SCAN", "starting_structure": "a calculated one from the Materials Project"}, "ground_state": {"method": "r²SCAN", "program": "dft", "energy_above_hull_meV_per_atom": 20, "band_gap_eV": 2.96, "magnetic_order": "none"}, "notes_on_the_results": {"notes": ["With 2% less and more volume (steps of 0.02 in ln V), and the shape and atoms relaxed, the pressure changes by +2.59 and −2.38 GPa, which is a bulk modulus of 124 GPa. Each 1% of volume changes a by 0.42% and c by 0.16%.", "The r²SCAN gap changes by +4 meV when squeezed and by −6 meV when stretched, so dE/d ln V is −0.26 eV and dE/dP is 2.1 meV per GPa.", "The least direct gap changes by +2 meV when squeezed and by −4 meV when stretched, so its dE/d ln V is −0.15 eV and its dE/dP is 1.2 meV per GPa.", "A slope of under 1 eV in the volume is within the method's error, so even its sign is unsure."]}, "run_times": {"this_property": ["r²SCAN relaxation in a fixed cell, 5 runs (8 atoms, 484 k-points): from 6 s (1 step) to 13 s (3 steps) on 4 vCPUs (AMD EPYC), summing to 47 s.", "r²SCAN single point with band energies, 3 runs (8 atoms, 98 k-points): from 3 s (bands at 41 k-points) to 3 s (bands at 40 k-points) on 4 vCPUs (AMD EPYC), summing to 9 s.", "Together these used 3.7 vCPU-minutes."]}}